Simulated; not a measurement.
{"formula": "Ba2MnSe4", "space_group": "Pnma", "property": "orbital make-up of the electronic states", "method": {"name": "r²SCAN+rVV10, with Löwdin's projections of the states", "program": "our DFT code", "known_error": "In our tests on 61 crystals, our DFT code and VASP agreed within 0.05 eV on a centre and 1 point on a share nine times in ten, but another choice of orbitals often changes a share by 10 to 60% of itself, and typically moves a centre by 0.1 eV, or by 0.3 for an early metal's d and 0.7 for a metal's p."}, "notes": ["Our DFT code projects the states on free atoms' orbitals, made orthogonal by Löwdin's method, and our own script averages over energy, so counts and shares are approximate.", "A shell's centre is the mean energy of the middle 80% of its filled states, over all its element's atoms, and its marks are the means around their 10% and 90% points. Its count includes its share of the bonds, so a formally empty shell has one too.", "Energies are from the Fermi level, and states are counted down to −12 eV, or −17 for Ba 5p and Se 4p. A shell may have gaps between its marks, so its centre is a mean and needn't be a level. Weight in a distant band can pull a mark far out, and the centre too.", "Densities of states are of both spins, and are converged to about 5%, except beside narrow peaks and in dips. Those at the Fermi level are averaged over about 0.1 eV, so beside a steep edge they take in its tail.", "The rest of the states lies in shells that aren't named, such as most elements' outer s, or in no orbital, as between the atoms. Most metals' empty p shells aren't projected on, so their neighbours' counts and shares take in part of that weight.", "The empty d shell of Ba is projected on for the shares, and not for the counts.", "The d shell of Ba is wide enough to take in part of the neighbours' states, so its weight at the Fermi level can be too high.", "These states are calculated without spin–orbit coupling, which would split Ba 5p and Se 4p.", "The remaining notes are on the crystal's structure and ground state.", "Without a U, r²SCAN+rVV10 can turn an insulating sulfide or selenide with moments into a metal, as r²SCAN did GaV₄S₈ in our tests, though most such metals had no gap in HSE06 either.", "r²SCAN+rVV10 can give a metal moments that are too large, or that the real one lacks, and can choose the wrong order."], "structure": {"cell": {"a": 9.572, "b": 6.812, "c": 12.369}, "sites": [["Ba", "4c", 0.0346, 0.25, 0.1574], ["Ba", "4c", 0.3604, 0.25, 0.8888], ["Mn", "4c", 0.2662, 0.25, 0.5662], ["Se", "4c", 0.0057, 0.25, 0.8871], ["Se", "4c", 0.2017, 0.25, 0.3867], ["Se", "8d", 0.155, 0.5186, 0.6388]], "relaxed_in": "r²SCAN+rVV10", "starting_structure": "a calculated one from the Alexandria database"}, "values": {"filled_shells": {"Ba 5p": {"electrons_per_atom": 6.0, "centre_eV": -12.96, "lower_mark_eV": -13.6, "upper_mark_eV": -12.0}, "Mn 3d": {"electrons_per_atom": 5.5, "centre_eV": -2.99, "lower_mark_eV": -4.0, "upper_mark_eV": -0.9}, "Se 4p": {"electrons_per_atom": 5.0, "centre_eV": -2.35, "lower_mark_eV": -4.0, "upper_mark_eV": -0.8}}, "states_at_the_fermi_level_per_eV_per_atom": 0.28, "mean_states_per_eV_per_atom_in_ranges_from_the_fermi_level": {"−1.5 to 0 eV": 0.65, "−0.3 to 0 eV": 0.33, "0 to 0.3 eV": 0.31, "0 to 1.5 eV": 0.19}, "shares_at_the_fermi_level_percent": {"Se 4p": 63, "Mn 3d": 26, "Ba 5d": 7, "the rest": 4}, "states_at_the_fermi_level_per_eV_per_atom_of_its_element": {"Ba 5d": 0.065, "Mn 3d": 0.52, "Se 4p": 0.31}}, "ground_state": {"method": "r²SCAN+rVV10", "program": "our DFT code", "energy_above_hull_meV_per_atom": 84, "magnetic_order": "ferromagnetic"}, "notes_on_the_results": {"notes": ["Within 1.5 eV of the Fermi level the density of states, per eV and atom and averaged over about 0.1 eV, is highest (1.04) at −1.35 eV. Within 1.5 eV of the Fermi level it is lowest (0.073) at +1.45 eV."]}, "run_times": {"this_property": ["Our DFT code, r²SCAN+rVV10 single point with density of states, 2 runs (28 atoms, 60 k-points, 420-point k-mesh for the density of states, spin-polarised): 5.8 to 13 min each on 16 vCPUs.", "Of these, the runs added for the analysis of the shells (methods run: r²SCAN+rVV10) used 94 vCPU-minutes.", "Of these, the runs added for the analysis of the Fermi level (methods run: r²SCAN+rVV10) used 3.5 vCPU-hours.", "A calculation may also rest on runs that weren't added for it."]}}